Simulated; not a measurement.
{"formula": "Sc5Rh4Sn", "space_group": "P4/mmm", "property": "plasma frequency and Fermi velocity", "method": {"name": "r²SCAN", "program": "The DFT code and BoltzTraP2 26.3.1", "known_error": "In our tests on 28 metals, its plasma frequencies missed the measured ones by 13% in the median and were mostly too high, most of all in the magnets Fe and FeSn, at 1.7 and 2.6 times the measured."}, "notes": ["BoltzTraP2 interpolated the bands from 14112 irreducible k-points. The sums over the Fermi surface are at 300 K, without spin–orbit coupling. The plasma frequency is Drude's, unscreened. All electrons are taken to have one mean free path λ, which isn't calculated. Correlations that make electrons heavier are left out."], "values": {"plasma_frequency_eV": 3.87, "rms_fermi_velocity_1e5_m_per_s": 5.84, "resistivity_times_mean_free_path_1e-16_ohm_m2": 20.1, "lowest_plasma_frequency_eV": 3.59, "highest_plasma_frequency_eV": 4.01, "resistivity_times_mean_free_path_along_best_axis_1e-16_ohm_m2": 19.1, "resistivity_times_mean_free_path_along_worst_axis_1e-16_ohm_m2": 22.3}, "structure": {"cell": {"a": 3.174, "c": 17.725}, "sites": [["Sc", "1a", 0, 0, 0], ["Sc", "2g", 0, 0, 0.1845], ["Sc", "2g", 0, 0, 0.3703], ["Rh", "2h", 0.5, 0.5, 0.0922], ["Rh", "2h", 0.5, 0.5, 0.2787], ["Sn", "1d", 0.5, 0.5, 0.5]], "relaxed_in": "r²SCAN", "starting_structure": "a calculated one from the Alexandria database"}, "ground_state": {"method": "r²SCAN", "program": "dft", "energy_above_hull_meV_per_atom": 39, "magnetic_order": "none"}, "notes_on_the_results": {"notes": ["The plasma frequency is 4.01 eV in the ab plane and 3.59 along c, with a root mean square of 3.87. On their own k-mesh, these sums have 0.30 states per eV and atom at the Fermi level.", "The resistivity times λ is 19.1 × 10⁻¹⁶ Ω m² in the ab plane and 22.3 along c, with a harmonic mean of 20.1."]}, "run_times": {"this_property": ["r²SCAN single point with band energies (10 atoms, 288 k-points, bands at 63 k-points): 17 s on 4 vCPUs (AMD EPYC).", "r²SCAN single point with band energies, 28 runs (10 atoms, 288 k-points): from 11 s (bands at 135 k-points) to 38 s (bands at 1,176 k-points) on 16 vCPUs (AMD EPYC), summing to 12 min.", "BoltzTraP2, band interpolation and Boltzmann transport, 5 runs (10 atoms): from 6 s (9 bands, 63 irreducible k-points) to 32 s (10 bands, 1,936 irreducible k-points) on 4 vCPUs (AMD EPYC), summing to 70 s.", "BoltzTraP2, band interpolation and Boltzmann transport, 2 runs (10 atoms, 10 bands): 2.2 min (5,214 irreducible k-points) and 16 min (14,112 irreducible k-points) on 32 vCPUs.", "Together these used 13 vCPU-hours."]}}